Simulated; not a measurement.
{"formula": "Na2PdO2", "space_group": "Immm", "property": "point defect", "of": {"defect": "V on Pd's site"}, "method": {"name": "HSE06 supercell at one k-point, with the atoms held where r²SCAN left them after a search in PBEsol, and corrected for its size, with a higher spin's energy counted from its closed shell's by a second code", "program": "VASP 6.6.1, with our DFT code for the band gap and the permittivities, our DFT code for the energy of a higher spin against its closed shell, and pydefect 0.10.1 for the correction", "known_error": "Twelve levels of V to Ni in five semiconductors, none an oxide or halide, lay 0.2 eV too near the valence band on average and up to 0.75. None of those checks against measurement had a state whose energy was counted from its closed shell's by a second code, as one is here."}, "notes": ["Charges from +3 to −1 were calculated, in a supercell of 60 atoms whose images lie 9.5 Å apart. There, at one mean-value k-point, away from Γ, VASP relaxed 21 defect structures with PBEsol, and then, with r²SCAN, the best at each charge that the defect held. A relaxation stops, often at its first step in the second functional, once it is predicted to gain under 4 meV more in the first or 8 meV in the second, and that gain is counted. One that runs out of steps may have up to 50 meV left. The size correction (after Kumagai and Oba) uses a static permittivity of 5.4 to 10.6 by axis.", "Where V has a partly filled d or f shell, its levels are less sure, since its structures and spins come from semilocal functionals, and a hybrid too can misplace such a shell.", "Only the nearest neighbours are listed, so longer bonds may be left out.", "The remaining notes are on the crystal's structure and ground state.", "In our tests on compounds of Rh, Ir, Pd, Pt or Au with oxygen or a halogen, the gap in r²SCAN was typically 30 to 50% narrower than HSE06's, which may itself be too wide."], "caution": "Some of these results are doubtful; see the notes after them.", "structure": {"cell": {"a": 3.071, "b": 4.549, "c": 9.63}, "sites": [["Na", "4i", 0, 0, 0.3201], ["Pd", "2a", 0, 0, 0], ["O", "4j", 0.5, 0, 0.14]], "relaxed_in": "r²SCAN", "starting_structure": "a calculated one, made by putting other elements into a structure from the Materials Project or the Crystallography Open Database and relaxing it with the learned potential PET-OMat"}, "values": {"host_band_gap_eV": 3.11, "stable_charges": [1, 0, -1], "transition_levels": [{"charges": "+1/0", "above_valence_band_eV": 1.85, "below_conduction_band_eV": 1.26}, {"charges": "0/-1", "above_valence_band_eV": 2.5, "below_conduction_band_eV": 0.61}]}, "ground_state": {"method": "r²SCAN", "program": "our DFT code", "energy_above_hull_meV_per_atom": 0, "magnetic_order": "none"}, "notes_on_the_results": {"notes": ["VASP then ran HSE06 on three of the defect's structures and on the perfect cell, with the atoms held. Those are the states that were stable in r²SCAN or might become so, with any other spin that lay lowest in PBEsol but that neither of the two could hold, and the hybrid hasn't tested any other charge. The valence-band top is the perfect cell's highest level, moved by r²SCAN's step from its k-point to the true top, and the gap of 3.1 eV is HSE06's by our DFT code.", "As the Fermi level rises through the gap, the defect's charge goes from +1 to 0, then −1. (+1/0) lies 1.85 eV above the valence-band top and 1.26 eV below the conduction-band bottom. (0/−1) lies 2.50 eV above the valence-band top and 0.61 eV below the conduction-band bottom.", "At a charge of +1, it has 4 O at 1.87 Å, where Pd had 4 O at 2.04 Å. At a charge of 0, with one unpaired electron and 68% of the atoms' spin on one Pd, it has 4 O at 1.81 to 1.93 Å, where Pd had 4 O at 2.04 Å. At a charge of −1, with two unpaired electrons and 66% of the atoms' spin on two Pd, it has 4 O at 1.86 Å, where Pd had 4 O at 2.04 Å.", "Where a closed shell's last filled and first empty orbitals lay close in energy and were at least partly localised, our DFT code relaxed it in r²SCAN both without spin and as a triplet. For the charge of −1, where they lay 0.30 eV apart, the triplet was then relaxed in VASP too, and there it lies 1.46 eV lower than the closed shell once the spread carriers have moved with the band edges (0.16 eV lower before), and so takes its place. Our DFT code then ran HSE06 on both spins, each held at its own structure in r²SCAN. The higher spin's energy is VASP's for the closed shell plus our DFT code's difference, and its atoms' spins are our DFT code's, by Hirshfeld's partition. In HSE06 the triplet at −1 is 1.06 eV lower than the closed shell, and takes its place. No state with opposed spins and no net moment was sought.", "In the study in r²SCAN, the last electron at a charge of −1 is bound hardly more deeply, if at all, than one that traps itself in the perfect crystal, which gains 0.49 eV with its self-interaction avoided. So it may belong or pass to the host, and that charge may not be stable. In such a compound of Pd, HSE06's gap may be too wide as well as too narrow, and the levels' depths err with it."]}, "run_times": {"this_property": ["Our DFT code, r²SCAN single point (5 atoms, 135 k-points): 7 s on 4 vCPUs (Intel Xeon).", "Our DFT code, HSE06 single point with band energies (5 atoms, 135 k-points, bands at 7 k-points): 34 s on 16 vCPUs (Intel Xeon).", "Our DFT code, r²SCAN single point with band energies (5 atoms, 384 k-points, bands at 4 k-points): 8 s on 4 vCPUs (Intel Xeon).", "Our DFT code, r²SCAN DFPT Γ-point phonons, permittivity and Born charges with their ground state (5 atoms, 240 k-points, further k-points of its own for the field's response): 12 s on 16 vCPUs (Intel Xeon).", "pydefect, finite-size charge corrections, 25 runs: 1 to 4 s each on 4 vCPUs, summing to 53 s.", "Our DFT code, r²SCAN relaxation of a supercell's atoms, to compare its spins, 2 runs (60 atoms, 1 k-point): 45 s (3 steps) and 8.9 min (spin-polarised, 7 steps) on 4 vCPUs (Intel Xeon).", "Our DFT code, HSE06 single point of a supercell, to compare its spins, 2 runs (60 atoms, 1 k-point): 2.1 min and 14 min (spin-polarised) on 4 vCPUs (Intel Xeon).", "Its runs, timed or not, include those on the perfect crystal, and the semilocal search for the defect's structures."]}}